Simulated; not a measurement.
{"formula": "V4Ga3", "space_group": "I4/mmm", "property": "magnetic moments under pressure", "method": {"name": "r²SCAN, from cells of slightly less and more volume with the shape and atoms relaxed, at 0 K", "program": "dft", "known_error": "In our tests of r²SCAN on three strongly magnetic metals, the net moment's fall with pressure was within 12% of the measured one in two of them, but three times too small in YFe₂, and in 29 crystals whose d ln m/d ln V was 1 or more, another meta-GGA found no magnetic order in half, and typically differed by a factor of two in the rest."}, "notes": ["r²SCAN can give V, Cr or Mn moments that are too large, or that the real metal lacks, and may then make it far too soft. In one test, on ten metals in which a third or more of the atoms were of those elements and had at least 1 μB, three bulk moduli were 24 to 43% below the measured ones, and the rest within 18%.", "The remaining notes are on the crystal's structure and ground state.", "r²SCAN can give a metal moments that are too large, or that the real one lacks, and can choose the wrong order.", "r²SCAN's large moments on V made several metals' volumes over 5% too large in our tests."], "structure": {"cell": {"a": 3.241, "c": 19.275}, "sites": [["V", "4e", 0, 0, 0.1396], ["V", "4e", 0, 0, 0.425], ["Ga", "2a", 0, 0, 0], ["Ga", "4e", 0, 0, 0.2876]], "relaxed_in": "r²SCAN", "starting_structure": "a calculated one from the Alexandria database"}, "values": {"log_moment_slope_with_log_volume": 3.21, "hydrostatic_bulk_modulus_GPa": 113}, "ground_state": {"method": "r²SCAN", "program": "dft", "energy_above_hull_meV_per_atom": 75, "magnetic_order": "antiferromagnetic"}, "notes_on_the_results": {"notes": ["With 2% less and more volume (steps of 0.02 in ln V), and the shape and atoms relaxed, in the same magnetic order, the pressure changes by +2.36 and −2.14 GPa, which is a bulk modulus of 113 GPa. Each 1% of volume changes a by 0.38% and c by 0.25%.", "The integral of the spin density's size, which is 1.01 μB per atom, changes by −6.62% when squeezed and by +6.22% when stretched, so d ln m/d ln V is 3.21."]}, "run_times": {"this_property": ["r²SCAN relaxation in a fixed cell, 5 runs (14 atoms, 484 k-points, spin-polarised): from 22 s (4 steps) to 31 s (3 steps) on 16 vCPUs (AMD EPYC), summing to 2.2 min."]}}